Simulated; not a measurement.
{"formula": "YRu3B2", "space_group": "P6/mmm", "property": "surface energy and work function", "of": {"face": "(1 1 -2 0)", "terminations": ["2 Ru, with YRuB2 at 1.37 Å beneath it as cut", "YRuB2, with 2 Ru at 1.37 Å beneath it as cut"]}, "method": {"name": "r²SCAN on a slab", "program": "dft", "known_error": "In our r²SCAN tests, work functions were 0.2 eV too low on average and up to 0.7 (37 faces of 16 crystals), and five elements' mean surface energies within 21% of measurement; compounds' are untested."}, "notes": ["The surface stress is rough: in our test on one face of a metal, it went from 0.8 to 1.9 N/m with the mesh and the thickness.", "The cut breaks 27.9 Y–Ru (3.13 Å), 14.0 Ru–B (2.19 Å), 14.0 Ru–Ru (2.74 Å) and 14.0 Y–B (3.16 Å) bonds per nm², for the two new faces together.", "The slab's two sides differ, so its energy and stress are their means, and any pair of numbers is in the order of the terminations.", "The slab is bare and stoichiometric. A learned potential (PET-OMat) chose its cut and starting positions, from which r²SCAN relaxed it, with its middle held. A reconstruction may have been missed, and no other thickness was tried."], "structure": {"cell": {"a": 5.476, "c": 3.019}, "sites": [["Y", "1a", 0, 0, 0], ["Ru", "3g", 0.5, 0, 0.5], ["B", "2c", "1/3", "2/3", 0]], "relaxed_in": "r²SCAN", "starting_structure": "a measured one from the Crystallography Open Database", "slab": {"atoms": 30, "thickness_A": 13.7, "surface_cell": {"a": 3.02, "b": 9.48, "gamma": 90.0}}}, "values": {"mean_surface_energy_J_per_m2": 2.5, "work_function_eV": [4.0, 3.75], "mean_tensile_surface_stress_averaged_over_directions_N_per_m": 1.1, "outer_atoms_move_out_from_slab_middle_A": [{"Ru": -0.09}, {"Y": -0.43, "B": -0.29, "Ru": 0.02}]}, "ground_state": {"method": "r²SCAN", "program": "dft", "energy_above_hull_meV_per_atom": 9, "magnetic_order": "none"}, "notes_on_the_results": {"notes": ["Another cut of this face gives 2.31 J/m²."]}, "run_times": {"this_property": ["The learned potential PET-OMat, first guess at the structure, which DFT may not use (6 atoms): 7 s on 4 vCPUs (Intel Xeon).", "The learned potential PET-OMat, screening and relaxations of candidate slabs, 3 runs (at most 112 atoms): from 36 s (1 face) to 3.4 min (11 faces) on 16 vCPUs, summing to 4.8 min.", "r²SCAN relaxation in a fixed cell, 5 runs (cell with vacuum): from 11 s (30 atoms, 49 k-points, 5 steps) to 98 s (60 atoms, 28 k-points, 6 steps) on 16 vCPUs, summing to 4.8 min.", "r²SCAN single point, 6 runs: from 20 s (30 atoms, 100 k-points, cell with vacuum) to 88 s (60 atoms, 60 k-points, cell with vacuum) on 16 vCPUs, summing to 3.9 min.", "r²SCAN single point, 3 runs (6 atoms): from 20 s (2,200 k-points) to 47 s (2,520 k-points) on 4 vCPUs (Intel Xeon), summing to 98 s.", "Together these used 3.7 vCPU-hours.", "These runs were for 5 cuts of its faces together."]}}